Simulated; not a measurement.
{"subject": "Diffusion of one V adatom on Ir(111)", "series": ["Adatoms on Ir(111), in which the adatom changes", "V adatoms on metals' close-packed faces, in which the substrate's metal changes"], "substrate": "The cell has Ir₆₄ and one adatom, in 10.84 × 10.84 Å at 60°, and is 22.1 Å high. It was cut from the fcc crystal (a = 3.834 Å in r²SCAN+rVV10), with close-packed rows along x, and its lowest 32 atoms are held. The clean slab was relaxed in each semilocal method, also from one random shake, which found nothing lower by over 0.02 eV. No other reconstruction was tried, whatever the real face does.", "method": {"r²SCAN+rVV10": "Plane-wave PAW in the DFT code, with a cutoff of 570 eV (the middle of a smooth one), 3 × 3 k-points centred on Γ, Gaussian smearing of 0.15 eV extrapolated to zero, and a dipole correction. Spin is collinear, with a free moment. Each site and saddle is converged to 0.03 eV/Å on DFT's own forces, and each saddle's DFT curvature along its path is negative or nearly zero, unless a doubt says otherwise. Forces had an SCF tolerance of 1e-6 eV an atom, which is looser than the default. Each energy had the default, and the program's search for lower electronic states.", "PBEsol": "Converged in the same way at its own lattice constant (-0.1%), with a cutoff of 420 eV. Its points began at r²SCAN+rVV10's, and it had no search of its own for other sites or paths.", "RPBE": "Converged in the same way at its own lattice constant (+1.4%), with a cutoff of 420 eV. Its points began at r²SCAN+rVV10's, and it had no search of its own for other sites or paths.", "search": "The learned potential PET-OMat-S v1.0.0, corrected to this case's 12 r²SCAN+rVV10 points, proposed the structures. From 6 unlike places it found 2 sites and traced 2 paths between sites, and 4 exchanges with one surface atom, of which DFT followed the lowest if it came within about 0.6 eV of the hops. Every energy here is DFT's, but which sites a saddle joins, and the stability of each point in other directions, rest on that corrected potential. An exchange that DFT didn't follow can still end far below the adatom's lowest site.", "left_out": "The energies have no zero-point or thermal part, and no spin–orbit coupling. The cell is neutral, and the surface has no defects but those named."}, "known_errors": ["Against 87 measured barriers on flat faces, mostly of metals, r²SCAN+rVV10's median error is 26% (0.08 eV), more often too high than too low, which misses our mark of 20%. Between cases that share an adatom or a substrate and differ by over 0.1 eV, it has the right order in 169 of 186 pairs, with a mean error of 47% of the mean difference. The measurements have errors too, and those of different laboratories sometimes differ severalfold. On the 67 that all three have, the median errors are 25% in r²SCAN+rVV10, 26% in PBEsol and 19% in RPBE.", "Against 26 measured adsorption energies of metal atoms, nearly all on metals, r²SCAN+rVV10's median error is 26% (0.53 eV; always guessing the measured median gives 15%), and it binds too strongly in 21. That misses our mark of 10%.", "A harder search from other starts, begun on another potential, was made for 24 random cases of this sort. It changed none of 31 barriers by over 0.03 eV, and 2 more had a value in only one of the searches. Rearranged structures are only met by chance, and it met one over 0.1 eV below the usual search's lowest in 1 of those cases. In one its lowest site was 1.6 eV (20%) higher.", "In 15 random cases on flat metals, two more layers with a finer k-mesh and more vacuum changed barriers by a mean of 0.01 eV (2% of their mean size) and at most 0.03 eV, and adsorption energies by a mean of 0.04 eV (1% or less of their mean size) and at most 0.14 eV. In 1 case the larger cell gave no barrier. In one more the two cells' lowest sites were unlike structures, 2.8 eV apart.", "In 11 random cases on flat metals, a wider cell changed barriers by a mean of 0.01 eV (3% of their mean size) and at most 0.07 eV, and adsorption energies by a mean of 0.04 eV (1% of their mean size) and at most 0.11 eV. In one more the two cells' lowest sites were unlike structures, 1.1 eV apart."], "meanings": "An adsorption energy is from the clean slab and the free atom, and is negative where the atom binds. A barrier for hopping is the highest saddle on the lowest route that was found from the adatom's lowest site to a copy of it, less that site's energy. A structure counts as rearranged, and not as a site, if an atom of the slab has left its place, or if the adatom lies over 2 Å below where it would touch the slab from above (by covalent radii).", "energies_eV": {"barrier for hopping, in the easiest direction": {"r²SCAN+rVV10": 0.511, "PBEsol": 0.526, "RPBE": 0.491}, "adsorption energy": {"r²SCAN+rVV10": -5.192, "PBEsol": -6.076, "RPBE": -5.011}}, "agreement_between_methods": ["The barrier for hopping spans 0.035 eV among these 3 methods, or 7% of their mean size.", "The adsorption energy spans 1.065 eV among these 3 methods, or 20% of their mean size.", "They agree on the sign of each energy that more than one of them gives."], "rates_per_second": {"about": "At 25, 100, 250 and 400 °C, for crossing one copy of that saddle from the site that its barrier counts from, by transition-state theory with no tunnelling or recrossing. Every method takes r²SCAN+rVV10's prefactors, which treat the adatom alone, on a held slab, as a quantum harmonic oscillator. The prefactors haven't been checked against measurements, and an error of 0.1 eV in a barrier changes a rate 49-fold at 25 °C and 5.6-fold at 400 °C.", "hopping, in the easiest direction": {"prefactor": "7.2e12, 7.0e12, 6.9e12, 6.8e12 (from vibrations of 5.0, 5.1 and 10.1 THz at the site, and 5.8 and 6.7 THz across the saddle)", "r²SCAN+rVV10": "1.7e4, 8.8e5, 8.2e7, 1.0e9", "PBEsol": "9.3e3, 5.5e5, 5.9e7, 7.8e8", "RPBE": "3.6e4, 1.6e6, 1.3e8, 1.4e9", "fastest_over_slowest": "3.9, 3, 2.2, 1.8"}}, "routes_in_r²SCAN+rVV10": {"barrier for hopping, in the easiest direction": "Routes of this height span the whole plane. On the corrected potential one of them has 2 moves, of 1.6 and 1.6 Å, and advances by (-2.7, 0.0) Å."}, "sites_and_saddles_in_r²SCAN+rVV10": {"lowest site": {"place": "an hcp hollow (above an atom of the second layer)", "nearest_neighbours_A": "3 Ir at 2.28", "height_over_the_clean_slab's_outermost_atom_A": 1.67, "most_displaced_atom_of_the_slab": "Ir, by 0.13 Å", "adatom's_Bader_charge_e": 1.1, "adatom's_Hirshfeld_moment_muB": 0.0, "change_in_the_work_function_eV": -0.96, "atoms_around_the_adatom_A": "V 0.00 0.00 0.00; Ir 1.43 0.83 -1.57; Ir 0.00 -1.66 -1.57; Ir -1.44 0.83 -1.57; Ir 2.73 -1.58 -1.66; Ir 0.00 3.16 -1.66; Ir -2.73 -1.58 -1.66; Ir 0.00 0.00 -3.83"}, "saddle of the hop": {"energy_over_the_lowest_site_eV": 0.511, "place": "a bridge", "nearest_neighbours_A": "2 Ir at 2.22", "height_over_the_clean_slab's_outermost_atom_A": 1.73, "most_displaced_atom_of_the_slab": "Ir, by 0.15 Å", "adatom's_Bader_charge_e": 1.08, "adatom's_Hirshfeld_moment_muB": 0.9, "cell's_moment_muB": 0.49, "change_in_the_work_function_eV": -1.01, "adatom's_rough_share_of_the_motion_along_the_path": 0.92, "atoms_around_the_adatom_A": "V 0.00 0.00 0.00; Ir 1.48 -0.08 -1.66; Ir -1.48 -0.08 -1.66; Ir 0.00 2.25 -1.63; Ir 0.00 -2.46 -1.67; Ir 2.74 2.27 -1.72; Ir -2.74 2.27 -1.72; Ir 0.00 -0.89 -3.89; Ir 2.73 -2.46 -1.73; Ir -2.73 -2.46 -1.73"}, "other site 1": {"energy_over_the_lowest_site_eV": 0.259, "place": "an fcc hollow (above no atom of the second layer)", "nearest_neighbours_A": "3 Ir at 2.28", "height_over_the_clean_slab's_outermost_atom_A": 1.72, "most_displaced_atom_of_the_slab": "Ir, by 0.15 Å", "adatom's_Bader_charge_e": 1.1, "adatom's_Hirshfeld_moment_muB": 0.0, "change_in_the_work_function_eV": -0.96, "atoms_around_the_adatom_A": "V 0.00 0.00 0.00; Ir 0.00 1.64 -1.59; Ir -1.42 -0.82 -1.59; Ir 1.43 -0.82 -1.58; Ir -2.74 1.58 -1.70; Ir 2.74 1.58 -1.70; Ir 0.00 -3.17 -1.70; Ir 1.34 0.78 -3.88; Ir 0.00 -1.55 -3.88; Ir -1.34 0.78 -3.88"}}, "clean_surface": {"work_function_eV": {"r²SCAN+rVV10": 5.57, "PBEsol": 5.57, "RPBE": 5.31}, "top_layer's_d_band_centre_from_the_Fermi_level_eV": {"r²SCAN+rVV10": {"Ir": -2.32}}}, "free_atom": {"moment_muB": {"r²SCAN+rVV10": 5.0, "PBEsol": 5.0, "RPBE": 5.0}, "has_fractional_occupations_in": ["PBEsol"], "note": "Each is that method's lowest state, while the real atom has 3 unpaired electrons (by ASE's table)."}, "run_times": ["r²SCAN+rVV10 relaxation of a bulk metal in the DFT code (1 atoms): 12 s on 8 vCPUs (AMD EPYC).", "r²SCAN+rVV10 relaxation of a clean slab (64 atoms): 551 s on 16 vCPUs (AMD EPYC).", "search for sites and paths on the learned potential PET-OMat-S v1.0.0 (65 atoms): 94 s on 8 vCPUs (AMD EPYC).", "r²SCAN+rVV10 single points that steer the search in the DFT code, 2 runs (65 atoms): 23 to 27 s each on one H100.", "search for sites and paths on the learned potential PET-OMat-S v1.0.0, corrected to the DFT points so far, 3 runs (65 atoms): 68 to 196 s each on 8 vCPUs (AMD EPYC, Intel Xeon).", "r²SCAN+rVV10 points that settle a minimum, and its search for lower states, in the DFT code, 2 runs (65 atoms): 51 to 57 s each on one H100.", "r²SCAN+rVV10 points that settle a saddle, and its search for lower states, in the DFT code (65 atoms): 72 s on one H100.", "r²SCAN+rVV10 single point of a clean slab, with the search for lower states, in the DFT code (64 atoms): 474 s on 16 vCPUs (AMD EPYC).", "r²SCAN+rVV10 states of a free atom in the DFT code (1 atoms): 83 s on 8 vCPUs (AMD EPYC).", "r²SCAN+rVV10 single points for the adatom's vibrations in the DFT code, 2 runs (65 atoms): 35 to 49 s each on one H100.", "PBEsol relaxation of a bulk metal in the DFT code (1 atoms): 8 s on 8 vCPUs (AMD EPYC).", "PBEsol relaxation of a clean slab, 2 runs (64 atoms): 17 to 185 s each on 16 vCPUs (AMD EPYC).", "PBEsol single point of a clean slab, with the search for lower states, in the DFT code (64 atoms): 175 s on 16 vCPUs (AMD EPYC).", "PBEsol states of a free atom in the DFT code (1 atoms): 22 s on 8 vCPUs (AMD EPYC).", "PBEsol points that settle a minimum, and its search for lower states, in the DFT code, 2 runs (65 atoms): 26 s each on one H100.", "PBEsol points that settle a saddle, and its search for lower states, in the DFT code (65 atoms): 64 s on one H100.", "RPBE relaxation of a bulk metal in the DFT code (1 atoms): 9 s on 8 vCPUs (AMD EPYC).", "RPBE relaxation of a clean slab, 2 runs (64 atoms): 16 to 190 s each on 16 vCPUs (AMD EPYC).", "RPBE single point of a clean slab, with the search for lower states, in the DFT code (64 atoms): 210 s on 16 vCPUs (AMD EPYC).", "RPBE states of a free atom in the DFT code (1 atoms): 31 s on 8 vCPUs (AMD EPYC).", "RPBE points that settle a minimum, and its search for lower states, in the DFT code, 2 runs (65 atoms): 28 to 29 s each on one H100.", "RPBE points that settle a saddle, and its search for lower states, in the DFT code (65 atoms): 36 s on one H100."]}